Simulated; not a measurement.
{"material": "HfGe on GaP(110)", "family": "metallic compounds on III–V and II–VI semiconductors", "design": {"semiconductor": "GaP", "face": "(110)", "contact": "HfGe"}, "name": "HfGe on GaP(110)", "semiconductor": "GaP", "semiconductor_face": "(110)", "contact": "HfGe", "contact_structure": "FeB type", "contact_space_group": "Pnma", "spin": "none, so any magnetic order is left out", "terminating_element": null, "segregated_element": null, "method": "Periodic cells of alternating semiconductor and contact, each with two interfaces and its own orientation of the contact, which takes the strain. The learned potential PET-MAD chose each cell's endings and arrangement. Our DFT code then relaxed all but the semiconductor's middle in r²SCAN (PAW, 480 eV). A barrier joins r²SCAN's Fermi level to the bulk's HSE06 band edges through the electrostatic potential in that middle, with spin–orbit coupling in the valence edge. It and the interface energy are means of the cell's two interfaces. The interface energy is against the bulk semiconductor and the strained contact, whose strain energy is the learned potential's, at the chemical potentials given, which are in the middle of any range that is left free, and against the pure element for any added atoms. That with no reservoir has each cell at the potentials that favour it least, of those that the two crystals allow. A relaxation has settled once its forces are under 0.12 eV/Å and the next step promises under 0.03 eV, or once they are under 0.35 eV/Å and two steps have gained under 0.03 eV.", "check_against_measurements": {"summary": "This method failed its comparison with measurements on such contacts. Against 47 published barriers of cleanly laid contacts on III–V crystals, nearly all pure metals and two on an antimony-covered face, it was 0.30 eV off (root mean square), and 0.19 eV too low on average. The difference between two contacts on one crystal was 0.22 eV off, which is worse than the 0.17 eV of predicting none, though the difference between two semiconductors under one metal did beat that. These compounds, the ordered alloys and interface energies are unchecked. So these values are this method's, and aren't known to be a real contact's.", "properties": {}}, "notes": ["every interface is clean and at 0 K; the search lets the outer 3 to 4 Å of each crystal mix, which for a reactive metal can take up most or all of the contact, as that may be only 11 Å thick", "the search is short and can miss the lowest arrangement, and the barriers have no image lowering or band bending", "the k-mesh is shifted to leave out the zone's centre, so states at a band's very edge aren't sampled; a negative barrier means that the Fermi level lies in the band, and its size is rough", "VASP supplied the band edges' small steps from the k-mesh to the true extrema, and the spin–orbit shift"], "caution": "Some of these results are doubtful; see the notes after them.", "electron_barrier_eV": 0.98, "hole_barrier_eV": 1.25, "hse06_band_gap_eV": 2.23, "interface_energy_J_per_m2": -0.15, "interface_energy_with_no_reservoir_J_per_m2": 0.77, "values_are": "means over the cells", "cells_without_a_result": 0, "barrier_standard_error_eV": 0.14, "barrier_standard_error_is": "from the 0.14 eV by which such a contact's cells usually scatter", "chemical_potentials_against_the_elements_eV": {"Ga": -0.53, "P": -0.53, "Hf": -0.69, "Ge": -0.69}, "cells": [{"contact_face": "(100)", "contact_strains_percent": [2.2, -1.5], "area_angstrom2": 42.0, "formula": "Ga22Ge12Hf16P26", "electron_barrier_eV": 0.98, "hole_barrier_eV": 1.25, "interface_energy_J_per_m2": -0.15, "k_mesh": [4, 4, 1], "largest_force_eV_per_angstrom": 0.098, "relaxation_settled": true, "thickest_mixed_layer_angstrom": 0.0, "contact_atoms": 28, "contact_atoms_over_3.6_angstrom_from_the_semiconductors": 16, "structure_from_the_learned_potential": {"lattice_angstrom": [[3.854, 5.45, 0.0], [-3.854, 5.45, 0.0], [1.917, 1.471, 35.675]], "species": ["Ge", "Ge", "Ge", "Ge", "Hf", "Hf", "Hf", "Hf", "P", "P", "P", "P", "Ga", "Ga", "Ga", "Ga", "P", "P", "Ga", "P", "Ga", "P", "Ga", "P", "Ga", "P", "Ga", "P", "Ga", "P", "Ga", "P", "Ga", "P", "Ga", "P", "Ga", "P", "Ga", "P", "Ga", "P", "Ga", "P", "Ga", "P", "P", "P", "Ga", "Ga", "Ga", "Ga", "P", "P", "P", "P", "Hf", "Hf", "Hf", "Hf", "Ge", "Ge", "Ge", "Ge", "Hf", "Hf", "Hf", "Hf", "Ge", "Ge", "Ge", "Ge", "Hf", "Hf", "Hf", "Hf"], "cartesian_positions_angstrom": [[0.003, 10.9, -14.743], [0.003, 5.45, -14.743], [1.927, 7.131, -13.815], [-1.926, 7.131, -13.815], [-1.924, 4.279, -13.178], [1.93, 4.279, -13.178], [0.0, 1.512, -11.888], [0.0, 6.961, -11.888], [0.003, 9.628, -11.462], [0.003, 4.178, -11.462], [-1.919, 6.899, -9.8], [1.935, 6.899, -9.8], [0.012, 10.848, -9.467], [0.012, 5.398, -9.468], [-1.92, 8.161, -7.783], [1.934, 8.161, -7.783], [0.007, 9.51, -7.62], [0.007, 4.06, -7.62], [0.004, 0.023, -5.736], [-1.923, 6.824, -5.815], [0.004, 5.473, -5.736], [1.931, 6.824, -5.815], [1.927, 2.725, -3.854], [0.0, 9.538, -3.854], [-1.927, 2.725, -3.854], [0.0, 4.088, -3.854], [0.0, 0.0, -1.927], [-1.927, 6.812, -1.927], [0.0, 5.45, -1.927], [1.927, 6.812, -1.927], [-1.927, 8.175, 0.0], [0.0, 9.538, 0.0], [-1.927, 2.725, 0.0], [0.0, 4.088, 0.0], [0.0, 0.0, 1.927], [-1.927, 6.812, 1.927], [0.0, 5.45, 1.927], [1.927, 6.812, 1.927], [1.927, 2.725, 3.854], [0.0, 9.538, 3.854], [-1.927, 2.725, 3.854], [0.0, 4.088, 3.854], [-0.003, 0.02, 5.738], [-1.93, 6.821, 5.814], [-0.003, 5.471, 5.738], [1.924, 6.821, 5.814], [-0.006, 4.053, 7.621], [-0.006, 9.503, 7.621], [-1.933, 8.153, 7.783], [1.921, 8.153, 7.783], [-0.002, 5.385, 9.471], [-0.001, 10.835, 9.471], [-1.932, 6.882, 9.795], [1.922, 6.882, 9.795], [-0.012, 9.619, 11.461], [-0.012, 4.17, 11.461], [-0.012, 6.939, 11.881], [-0.012, 1.489, 11.881], [-1.94, 4.274, 13.17], [1.914, 4.274, 13.17], [1.918, 6.867, 13.817], [-1.936, 6.867, 13.817], [-0.012, 3.097, 14.73], [-0.012, 8.547, 14.73], [-0.011, 5.732, 15.542], [-0.011, 11.182, 15.542], [1.917, 8.456, 16.606], [-1.937, 8.456, 16.606], [1.917, 5.865, 17.458], [-1.937, 5.865, 17.458], [-0.01, 9.599, 18.209], [-0.01, 4.149, 18.209], [-0.01, 7.008, 19.054], [-0.01, 1.558, 19.054], [-1.937, 4.283, 20.128], [1.917, 4.283, 20.128]]}, "structure_relaxed_in_r2scan": {"lattice_angstrom": [[3.854, 5.45, 0.0], [-3.854, 5.45, 0.0], [1.908, 1.421, 35.605]], "species": ["Ge", "Ge", "Ge", "Ge", "Hf", "Hf", "Hf", "Hf", "P", "P", "P", "P", "Ga", "Ga", "Ga", "Ga", "P", "P", "Ga", "P", "Ga", "P", "Ga", "P", "Ga", "P", "Ga", "P", "Ga", "P", "Ga", "P", "Ga", "P", "Ga", "P", "Ga", "P", "Ga", "P", "Ga", "P", "Ga", "P", "Ga", "P", "P", "P", "Ga", "Ga", "Ga", "Ga", "P", "P", "P", "P", "Hf", "Hf", "Hf", "Hf", "Ge", "Ge", "Ge", "Ge", "Hf", "Hf", "Hf", "Hf", "Ge", "Ge", "Ge", "Ge", "Hf", "Hf", "Hf", "Hf"], "cartesian_positions_angstrom": [[0.012, 10.991, -14.726], [0.012, 5.541, -14.726], [1.94, 7.16, -13.812], [-1.914, 7.16, -13.812], [-1.915, 4.288, -13.167], [1.939, 4.288, -13.167], [0.013, 1.514, -11.881], [0.013, 6.964, -11.881], [0.012, 9.598, -11.453], [0.012, 4.148, -11.453], [-1.914, 6.87, -9.792], [1.94, 6.87, -9.792], [0.014, 10.843, -9.476], [0.014, 5.393, -9.476], [-1.916, 8.15, -7.8], [1.938, 8.15, -7.8], [0.011, 9.502, -7.623], [0.011, 4.052, -7.623], [0.006, 0.015, -5.75], [-1.92, 6.826, -5.811], [0.006, 5.465, -5.75], [1.933, 6.826, -5.811], [1.927, 2.725, -3.854], [0.0, 9.538, -3.854], [-1.927, 2.725, -3.854], [0.0, 4.088, -3.854], [0.0, 0.0, -1.927], [-1.927, 6.812, -1.927], [0.0, 5.45, -1.927], [1.927, 6.812, -1.927], [-1.927, 8.175, 0.0], [0.0, 9.538, 0.0], [-1.927, 2.725, 0.0], [0.0, 4.088, 0.0], [0.0, 0.0, 1.927], [-1.927, 6.812, 1.927], [0.0, 5.45, 1.927], [1.927, 6.812, 1.927], [1.927, 2.725, 3.854], [0.0, 9.538, 3.854], [-1.927, 2.725, 3.854], [0.0, 4.088, 3.854], [-0.001, 0.011, 5.753], [-1.928, 6.822, 5.811], [-0.001, 5.461, 5.753], [1.926, 6.822, 5.811], [-0.002, 4.044, 7.624], [-0.002, 9.494, 7.624], [-1.929, 8.143, 7.802], [1.925, 8.143, 7.802], [-0.002, 5.383, 9.477], [-0.002, 10.833, 9.477], [-1.929, 6.854, 9.791], [1.924, 6.854, 9.791], [-0.005, 9.62, 11.464], [-0.005, 4.17, 11.464], [-0.004, 6.994, 11.873], [-0.004, 1.544, 11.873], [-1.932, 4.299, 13.184], [1.922, 4.299, 13.184], [1.922, 6.892, 13.808], [-1.932, 6.892, 13.808], [-0.005, 3.066, 14.741], [-0.005, 8.516, 14.741], [-0.005, 5.712, 15.497], [-0.005, 11.162, 15.497], [1.922, 8.435, 16.649], [-1.932, 8.435, 16.649], [1.921, 5.837, 17.424], [-1.932, 5.837, 17.424], [-0.005, 9.646, 18.188], [-0.005, 4.196, 18.188], [-0.006, 7.035, 18.963], [-0.006, 1.585, 18.963], [-1.933, 4.32, 20.121], [1.921, 4.32, 20.121]]}}], "notes_on_the_results": {"notes": ["in cell 1 the two interfaces together are rich in the semiconductor's anions, as the search could choose among a face's endings and add atoms; a real contact with fewer to draw on could have another barrier", "a negative interface energy may mean that the two crystals gain by reacting, or may come from where a free chemical potential was put in its range. The barrier is that of the arrangements found, and another search could give a different one", "the search could add or remove atoms at the chemical potentials given, as if from a reservoir, and the interface energy includes what that gained; had the two crystals been their only source, with pure elements left over, the same cells would give 0.77 J/m², or less if those elements reacted in turn"]}, "run_times": ["structure search with the learned potential PET-MAD, 3 runs (76 to 137 atoms): 382 to 819 s each on 16 vCPUs (AMD EPYC).", "r²SCAN relaxation in our DFT code (76 atoms): 43 s on 16 vCPUs (AMD EPYC).", "r²SCAN single point in our DFT code (76 atoms): 185 s on 16 vCPUs (AMD EPYC)."]}